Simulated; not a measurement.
{"formula": "Cs2LuScS4", "space_group": "P-3m1", "property": "electric field gradients and quadrupole couplings", "method": {"name": "r²SCAN+rVV10", "program": "dft", "known_error": "In our tests on 74 crystals, 83 quadrupole couplings of various elements lay typically 10% from the measured ones, and within 25% four times in five, though small ones can be far off."}, "notes": ["The gradients are for atoms at rest. Vzz is the tensor's principal value of largest size. A coupling is the size of eQVzz/h, for the isotope's tabulated quadrupole moment Q (Stone, IAEA, INDC(NDS)-0833, 2021). A site's number counts its element's sites in the structure's order.", "Spin–orbit coupling is left out, which can move the gradients at and beside Lu. In our tests it moved some heavy elements' by next to nothing, and Bi's in Bi₂Se₃ by over half.", "The remaining notes are on the crystal's structure and ground state.", "The gap in r²SCAN+rVV10 is typically 20 to 30% too narrow, by our tests."], "structure": {"cell": {"a": 3.914, "c": 15.891}, "sites": [["Cs", "2d", "1/3", "2/3", 0.253], ["Lu", "1a", 0, 0, 0], ["Sc", "1b", 0, 0, 0.5], ["S", "2d", "1/3", "2/3", 0.5857], ["S", "2d", "1/3", "2/3", 0.9081]], "relaxed_in": "r²SCAN+rVV10", "starting_structure": "a calculated one from the Open Quantum Materials Database"}, "values": {"sites": {"Cs": {"Vzz_1e21_V_per_m2": -20.7, "asymmetry": 0.0, "isotope": "133Cs", "quadrupole_coupling_size_MHz": 1.72, "highest_NQR_line_MHz": 0.368}, "Lu": {"Vzz_1e21_V_per_m2": 3.21, "asymmetry": 0.0, "isotope": "175Lu", "quadrupole_coupling_size_MHz": 271, "highest_NQR_line_MHz": 58.1}, "Sc": {"Vzz_1e21_V_per_m2": 1.02, "asymmetry": 0.0, "Vzz_axis": "along c", "isotope": "45Sc", "quadrupole_coupling_size_MHz": 5.44, "highest_NQR_line_MHz": 1.17}, "S1": {"Vzz_1e21_V_per_m2": -1.08, "asymmetry": 0.0, "isotope": "33S", "quadrupole_coupling_size_MHz": 1.81, "highest_NQR_line_MHz": 0.906}, "S2": {"Vzz_1e21_V_per_m2": -0.045, "asymmetry": 0.0, "isotope": "33S", "quadrupole_coupling_size_MHz": 0.075, "highest_NQR_line_MHz": 0.037}}}, "ground_state": {"method": "r²SCAN+rVV10", "program": "dft", "energy_above_hull_meV_per_atom": 4, "magnetic_order": "none"}, "run_times": {"this_property": ["r²SCAN+rVV10 single point with electric field gradients (8 atoms, 225 k-points): 18 s on 4 vCPUs (Intel Xeon)."]}}